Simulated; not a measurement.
{"material": "amorphous Ge₀.₇Hf₀.₃O₁.₇₁N₀.₁₉ on InP", "family": "amorphous insulators on silicon, germanium and other cubic channels", "design": {"channel": "InP", "host": "Ge", "guest": "Hf", "share": 0.3, "nitrogen": 0.1}, "what": "one periodic stack of amorphous Ge₀.₇Hf₀.₃O₁.₇₁N₀.₁₉ and InP(001), with two interfaces", "formula": "Hf16In48Ge37N12O100P40", "method": "A stack is periodic, with two abrupt interfaces on InP(001), and has no native oxide, interlayer, hydrogen or fixed charge. Both of the channel's faces end in In. The insulator has just enough extra anions to take the electrons of the faces' cut bonds. The insulator was melted and quenched between the faces by the learned potential PET-MAD, with every mass set to 25 u, under restraints that keep the channel whole, its back bonds free of anions, the anions apart and the film unpolarised. Then r²SCAN relaxed it for up to about eight steps at one k-point, with the channel's inner planes held, and lined up the two sides by the potentials at their atoms. The insulator's edges are medians over 6 cells of the glass alone, which PET-MAD quenched and r²SCAN relaxed. They are from PBE0 with 1/ε∞ of exact exchange, in one snapshot of PET-MAD's zero-point and 300 K vibrations. The channel's edges are HSE06's at r²SCAN's lattice, with the valence edge raised as spin–orbit coupling raises r²SCAN's. The code is our DFT code, but for the channel's lattice and spin–orbit shift and the glass's ε∞, which are VASP's.", "check_against_measurements": {"summary": "This method failed its check, against internal photoemission from one group on 12 channels and photoemission from seven groups on silicon. Between channels, a change in the insulator's conduction edge over the channel's valence edge was 0.68 eV off (root mean square), where 0.5 was allowed and predicting no change gives 0.70. A change of insulator was 0.69 eV off for electrons, against 0.64, and 0.87 for holes, against 0.92. Without silica, both were about twice as far off as predicting no change. Against internal photoemission, the conduction edges of insulators other than silica lay 0.5 eV too low on silicon, on average, and 0.5 eV too high on germanium. Barriers for holes were 0.7 eV too high on average, and Al₂O₃'s and HfO₂'s on silicon 0.9 to 2.3 eV too high. Nine of the alloy channels weren't compared, SiGe among them. The channel's gap, which the barrier for electrons subtracts, is unchecked, as are the density, the permittivity and the bonds.", "properties": {}}, "caveats": ["The potential feels no long-range field, and it sets where the ions near the interface end up, and so the interface's dipole. Melting eight pairs again in r²SCAN moved their mean barriers by up to 0.7 eV, and the standard errors leave that out.", "A stack has a gap if r²SCAN gives it over 0.3 eV at its one k-point. The others are averaged in, and the mean is unsound if they are the majority.", "By our own rule, a cell is partly crystallised if its cations' strongest Bragg peak is over half a perfect crystal's. Glassy ones have 0.15 to 0.4 of it, and some lie between.", "The hybrid's gaps of these glasses can miss those of real films by about 2 eV either way. Silica's is 9.9 eV against a measured 8.9 (Afanas'ev and Stesmans, 2000)."], "this_stack": {"electron_barrier_ev": 1.521, "hole_barrier_ev": 2.58, "r2scan_gap_at_one_k_point_ev": 0.643}, "mean_of_all_stacks": {"electron_barrier_ev": 1.763, "hole_barrier_ev": 2.338, "percent_with_a_gap": 60.0}, "partly_crystallised": false, "strongest_bragg_peak_of_the_cations": 0.162, "mean_atom_of_the_channel_faces": {"bonds_to_insulator_anions": 2.438, "bonds_to_insulator_cations": 0.062, "bonds_along_the_face": 0.0, "share_with_under_four_bonds": 0.062}, "largest_force_left_ev_angstrom": 0.356, "quench_ps": 13.8, "structure_from_learned_potential": {"lattice_angstrom": [[11.81, 0.0, 0.0], [0.0, 11.81, 0.0], [0.0, 0.0, 34.495]], "sites_fractional": [["In", 0.0005, 0.9929, 0.4241], ["In", 0.2437, 0.2475, 0.4238], ["In", 0.9889, 0.4925, 0.4223], ["In", 0.2073, 0.7241, 0.4345], ["In", 0.5423, 0.0313, 0.4442], ["In", 0.7541, 0.2502, 0.4165], ["In", 0.4865, 0.5084, 0.4286], ["In", 0.7375, 0.7559, 0.424], ["P", 0.1232, 0.3745, 0.3814], ["P", 0.3853, 0.1159, 0.3928], ["P", 0.1286, 0.867, 0.3847], ["P", 0.3643, 0.6381, 0.3884], ["P", 0.6098, 0.3779, 0.3854], ["P", 0.8779, 0.1174, 0.3802], ["P", 0.6133, 0.8891, 0.3867], ["P", 0.8671, 0.6278, 0.3835], ["In", 0.9999, 0.2491, 0.3403], ["In", 0.2557, 0.9988, 0.3444], ["In", 0.9974, 0.7483, 0.3418], ["In", 0.2528, 0.5039, 0.3427], ["In", 0.4925, 0.2446, 0.3433], ["In", 0.7447, 0.9941, 0.3413], ["In", 0.4974, 0.7548, 0.3438], ["In", 0.7452, 0.4975, 0.3425], ["P", 0.125, 0.125, 0.2996], ["P", 0.375, 0.375, 0.2996], ["P", 0.125, 0.625, 0.2996], ["P", 0.375, 0.875, 0.2996], ["P", 0.625, 0.125, 0.2996], ["P", 0.875, 0.375, 0.2996], ["P", 0.625, 0.625, 0.2996], ["P", 0.875, 0.875, 0.2996], ["In", 0.0, 0.0, 0.2568], ["In", 0.25, 0.25, 0.2568], ["In", 0.0, 0.5, 0.2568], ["In", 0.25, 0.75, 0.2568], ["In", 0.5, 0.0, 0.2568], ["In", 0.75, 0.25, 0.2568], ["In", 0.5, 0.5, 0.2568], ["In", 0.75, 0.75, 0.2568], ["P", 0.125, 0.375, 0.214], ["P", 0.375, 0.125, 0.214], ["P", 0.125, 0.875, 0.214], ["P", 0.375, 0.625, 0.214], ["P", 0.625, 0.375, 0.214], ["P", 0.875, 0.125, 0.214], ["P", 0.625, 0.875, 0.214], ["P", 0.875, 0.625, 0.214], ["In", 0.0, 0.25, 0.1712], ["In", 0.25, 0.0, 0.1712], ["In", 0.0, 0.75, 0.1712], ["In", 0.25, 0.5, 0.1712], ["In", 0.5, 0.25, 0.1712], ["In", 0.75, 0.0, 0.1712], ["In", 0.5, 0.75, 0.1712], ["In", 0.75, 0.5, 0.1712], ["P", 0.125, 0.125, 0.1284], ["P", 0.375, 0.375, 0.1284], ["P", 0.125, 0.625, 0.1284], ["P", 0.375, 0.875, 0.1284], ["P", 0.625, 0.125, 0.1284], ["P", 0.875, 0.375, 0.1284], ["P", 0.625, 0.625, 0.1284], ["P", 0.875, 0.875, 0.1284], ["In", 0.0032, 0.9966, 0.086], ["In", 0.2485, 0.2528, 0.0871], ["In", 0.0002, 0.5046, 0.0849], ["In", 0.2582, 0.7433, 0.0847], ["In", 0.509, 0.993, 0.086], ["In", 0.7465, 0.2531, 0.0859], ["In", 0.501, 0.5026, 0.0849], ["In", 0.755, 0.7474, 0.0846], ["P", 0.1404, 0.3906, 0.0436], ["P", 0.3807, 0.1257, 0.0474], ["P", 0.1334, 0.8705, 0.0414], ["P", 0.394, 0.6364, 0.0389], ["P", 0.6245, 0.3772, 0.0402], ["P", 0.8809, 0.1319, 0.0457], ["P", 0.6426, 0.8806, 0.0414], ["P", 0.8836, 0.6293, 0.0377], ["In", 0.0051, 0.2659, 0.009], ["In", 0.2458, 0.0196, 0.0066], ["In", 0.0105, 0.7594, 0.9941], ["In", 0.2854, 0.4904, 0.9992], ["In", 0.4967, 0.2444, 0.0019], ["In", 0.7757, 0.0064, 0.9997], ["In", 0.5201, 0.7715, 0.9943], ["In", 0.7415, 0.5122, 0.9983], ["Hf", 0.5868, 0.4947, 0.8113], ["O", 0.3482, 0.3989, 0.443], ["Hf", 0.5561, 0.731, 0.8499], ["Ge", 0.3393, 0.9284, 0.9227], ["Ge", 0.174, 0.8942, 0.5083], ["O", 0.9665, 0.7413, 0.8414], ["O", 0.1027, 0.1409, 0.5418], ["O", 0.7222, 0.3833, 0.8478], ["O", 0.3737, 0.3651, 0.6344], ["Ge", 0.2015, 0.1924, 0.5763], ["O", 0.0497, 0.9694, 0.668], ["O", 0.4928, 0.6312, 0.8015], ["Hf", 0.0485, 0.5458, 0.5103], ["Ge", 0.5541, 0.8687, 0.5274], ["O", 0.6422, 0.638, 0.458], ["O", 0.1898, 0.6273, 0.7998], ["O", 0.3489, 0.7389, 0.7498], ["O", 0.2597, 0.0003, 0.7931], ["O", 0.8601, 0.8754, 0.445], ["Ge", 0.8759, 0.3254, 0.9355], ["O", 0.8825, 0.2284, 0.4943], ["O", 0.1043, 0.4359, 0.8479], ["Ge", 0.857, 0.5184, 0.7735], ["O", 0.8936, 0.1488, 0.7724], ["O", 0.8959, 0.0098, 0.5105], ["Ge", 0.8961, 0.0652, 0.8152], ["O", 0.0967, 0.3514, 0.766], ["O", 0.22, 0.5275, 0.6562], ["Ge", 0.5835, 0.6151, 0.5037], ["Hf", 0.2838, 0.6003, 0.7013], ["Hf", 0.379, 0.2902, 0.916], ["O", 0.4574, 0.1099, 0.8117], ["O", 0.8446, 0.9295, 0.8056], ["O", 0.1257, 0.1404, 0.9882], ["O", 0.8896, 0.562, 0.4916], ["N", 0.5671, 0.5423, 0.6255], ["O", 0.1789, 0.1639, 0.6264], ["Ge", 0.8426, 0.8237, 0.842], ["N", 0.3149, 0.2573, 0.853], ["O", 0.8432, 0.8966, 0.8867], ["Ge", 0.2496, 0.0989, 0.7516], ["O", 0.3805, 0.6785, 0.8628], ["Hf", 0.334, 0.6451, 0.537], ["O", 0.2343, 0.5161, 0.5115], ["Ge", 0.8747, 0.3837, 0.8499], ["O", 0.2249, 0.2761, 0.4861], ["O", 0.8754, 0.3818, 0.7549], ["O", 0.0541, 0.7637, 0.6286], ["Ge", 0.1229, 0.9253, 0.8085], ["Hf", 0.564, 0.2716, 0.5285], ["Hf", 0.7309, 0.9027, 0.609], ["O", 0.2925, 0.4659, 0.7354], ["O", 0.0889, 0.6116, 0.4559], ["O", 0.8835, 0.8984, 0.5819], ["O", 0.624, 0.0987, 0.9838], ["Hf", 0.2019, 0.3718, 0.637], ["Ge", 0.3126, 0.3977, 0.4929], ["Ge", 0.2234, 0.3372, 0.7381], ["O", 0.2406, 0.0212, 0.9448], ["O", 0.1065, 0.1252, 0.7402], ["O", 0.3785, 0.3569, 0.9709], ["Ge", 0.3863, 0.9911, 0.8294], ["O", 0.9003, 0.5103, 0.8241], ["Hf", 0.3018, 0.6062, 0.9119], ["N", 0.9337, 0.1789, 0.6816], ["O", 0.9664, 0.6228, 0.7685], ["Ge", 0.7781, 0.1642, 0.5868], ["O", 0.0384, 0.0362, 0.9098], ["Hf", 0.6892, 0.481, 0.5887], ["N", 0.4317, 0.6907, 0.6819], ["O", 0.989, 0.237, 0.9465], ["O", 0.2029, 0.3384, 0.5779], ["Ge", 0.376, 0.0552, 0.525], ["O", 0.3349, 0.1376, 0.564], ["Hf", 0.3281, 0.7162, 0.8078], ["Ge", 0.5318, 0.6771, 0.644], ["Ge", 0.1056, 0.768, 0.5813], ["O", 0.2801, 0.0433, 0.7054], ["O", 0.675, 0.5644, 0.5388], ["O", 0.286, 0.4394, 0.8988], ["N", 0.7463, 0.2585, 0.918], ["O", 0.6749, 0.8721, 0.5539], ["O", 0.0288, 0.3733, 0.6297], ["O", 0.6077, 0.7929, 0.6302], ["O", 0.7143, 0.7586, 0.8329], ["O", 0.4786, 0.1256, 0.4969], ["O", 0.1423, 0.6436, 0.8819], ["Ge", 0.0365, 0.7343, 0.7403], ["O", 0.1918, 0.2475, 0.9132], ["Ge", 0.9098, 0.8368, 0.4929], ["O", 0.4366, 0.9369, 0.5475], ["O", 0.4167, 0.3456, 0.5216], ["O", 0.2672, 0.7975, 0.9186], ["O", 0.6831, 0.483, 0.9292], ["O", 0.2655, 0.0056, 0.4951], ["O", 0.2497, 0.7679, 0.4945], ["O", 0.06, 0.8909, 0.4748], ["Ge", 0.97, 0.8452, 0.6609], ["O", 0.8284, 0.8633, 0.6529], ["O", 0.8447, 0.5218, 0.6052], ["O", 0.7137, 0.5391, 0.7751], ["O", 0.8146, 0.1218, 0.854], ["Ge", 0.1411, 0.7936, 0.8875], ["N", 0.6963, 0.1474, 0.5425], ["O", 0.1488, 0.6794, 0.7163], ["O", 0.7034, 0.1183, 0.4584], ["O", 0.4489, 0.8591, 0.82], ["O", 0.6428, 0.6488, 0.9738], ["O", 0.4544, 0.5524, 0.489], ["O", 0.8292, 0.0505, 0.9388], ["O", 0.2119, 0.5978, 0.9603], ["O", 0.0378, 0.8158, 0.9239], ["O", 0.9542, 0.2812, 0.8269], ["O", 0.9159, 0.4162, 0.897], ["N", 0.2019, 0.8438, 0.8423], ["Ge", 0.9703, 0.2782, 0.7747], ["O", 0.0719, 0.8551, 0.7678], ["O", 0.8001, 0.3133, 0.5968], ["Hf", 0.836, 0.4048, 0.4943], ["Ge", 0.7842, 0.116, 0.5022], ["Hf", 0.0597, 0.2297, 0.4936], ["Ge", 0.7527, 0.1109, 0.9001], ["Ge", 0.9337, 0.9354, 0.9255], ["O", 0.5212, 0.3355, 0.8911], ["O", 0.2512, 0.7357, 0.5754], ["Ge", 0.1136, 0.1367, 0.9368], ["O", 0.1874, 0.2867, 0.691], ["O", 0.9426, 0.7743, 0.7054], ["N", 0.8425, 0.1891, 0.6855], ["O", 0.5929, 0.5619, 0.8647], ["O", 0.6722, 0.3609, 0.4978], ["O", 0.0844, 0.1401, 0.447], ["N", 0.1004, 0.9083, 0.5556], ["O", 0.501, 0.7239, 0.529], ["Ge", 0.6603, 0.3692, 0.8961], ["O", 0.5934, 0.7458, 0.9055], ["O", 0.0297, 0.3924, 0.4775], ["O", 0.4975, 0.3574, 0.8022], ["O", 0.4466, 0.158, 0.945], ["O", 0.042, 0.0391, 0.8253], ["Ge", 0.4609, 0.4368, 0.6034], ["O", 0.3704, 0.0039, 0.8797], ["O", 0.9002, 0.8871, 0.9741], ["Ge", 0.9294, 0.4036, 0.5958], ["O", 0.9242, 0.1266, 0.5818], ["Ge", 0.9678, 0.998, 0.5595], ["O", 0.4512, 0.5819, 0.9369], ["Ge", 0.5429, 0.0418, 0.9458], ["Ge", 0.4549, 0.807, 0.7188], ["Hf", 0.0607, 0.5965, 0.832], ["O", 0.8394, 0.3917, 0.4371], ["Ge", 0.2025, 0.3477, 0.8676], ["O", 0.6186, 0.0463, 0.9011], ["Ge", 0.5929, 0.609, 0.9256], ["O", 0.0522, 0.6589, 0.5517], ["O", 0.7165, 0.0688, 0.619], ["Hf", 0.139, 0.1031, 0.6799], ["N", 0.5718, 0.3518, 0.5803], ["O", 0.9614, 0.4091, 0.5453], ["Ge", 0.395, 0.2505, 0.8085], ["N", 0.3143, 0.2339, 0.7632], ["N", 0.4589, 0.9143, 0.9557], ["O", 0.3892, 0.5368, 0.5738], ["O", 0.5752, 0.8922, 0.4784], ["O", 0.8704, 0.3933, 0.9801]]}, "structure_after_r2scan": {"lattice_angstrom": [[11.81, 0.0, 0.0], [0.0, 11.81, 0.0], [0.0, 0.0, 34.495]], "sites_fractional": [["In", 0.9979, 0.9877, 0.4228], ["In", 0.2421, 0.2442, 0.4229], ["In", 0.9848, 0.4938, 0.4222], ["In", 0.2113, 0.7211, 0.433], ["In", 0.5447, 0.0227, 0.4425], ["In", 0.7503, 0.2488, 0.4191], ["In", 0.4837, 0.4996, 0.4282], ["In", 0.738, 0.756, 0.4243], ["P", 0.1211, 0.3744, 0.382], ["P", 0.3855, 0.1133, 0.3928], ["P", 0.13, 0.8654, 0.3842], ["P", 0.3665, 0.6341, 0.3882], ["P", 0.6097, 0.3752, 0.3854], ["P", 0.8752, 0.1185, 0.3812], ["P", 0.6145, 0.8872, 0.3859], ["P", 0.8657, 0.6294, 0.3831], ["In", 0.9987, 0.2483, 0.3407], ["In", 0.2555, 0.9988, 0.344], ["In", 0.9974, 0.7479, 0.3414], ["In", 0.2513, 0.5019, 0.3426], ["In", 0.4913, 0.2428, 0.3431], ["In", 0.7456, 0.9954, 0.3411], ["In", 0.4969, 0.7528, 0.3434], ["In", 0.7453, 0.4967, 0.3426], ["P", 0.125, 0.125, 0.2996], ["P", 0.375, 0.375, 0.2996], ["P", 0.125, 0.625, 0.2996], ["P", 0.375, 0.875, 0.2996], ["P", 0.625, 0.125, 0.2996], ["P", 0.875, 0.375, 0.2996], ["P", 0.625, 0.625, 0.2996], ["P", 0.875, 0.875, 0.2996], ["In", 0.0, 0.0, 0.2568], ["In", 0.25, 0.25, 0.2568], ["In", 0.0, 0.5, 0.2568], ["In", 0.25, 0.75, 0.2568], ["In", 0.5, 0.0, 0.2568], ["In", 0.75, 0.25, 0.2568], ["In", 0.5, 0.5, 0.2568], ["In", 0.75, 0.75, 0.2568], ["P", 0.125, 0.375, 0.214], ["P", 0.375, 0.125, 0.214], ["P", 0.125, 0.875, 0.214], ["P", 0.375, 0.625, 0.214], ["P", 0.625, 0.375, 0.214], ["P", 0.875, 0.125, 0.214], ["P", 0.625, 0.875, 0.214], ["P", 0.875, 0.625, 0.214], ["In", 0.0, 0.25, 0.1712], ["In", 0.25, 0.0, 0.1712], ["In", 0.0, 0.75, 0.1712], ["In", 0.25, 0.5, 0.1712], ["In", 0.5, 0.25, 0.1712], ["In", 0.75, 0.0, 0.1712], ["In", 0.5, 0.75, 0.1712], ["In", 0.75, 0.5, 0.1712], ["P", 0.125, 0.125, 0.1284], ["P", 0.375, 0.375, 0.1284], ["P", 0.125, 0.625, 0.1284], ["P", 0.375, 0.875, 0.1284], ["P", 0.625, 0.125, 0.1284], ["P", 0.875, 0.375, 0.1284], ["P", 0.625, 0.625, 0.1284], ["P", 0.875, 0.875, 0.1284], ["In", 0.0063, 0.9927, 0.0851], ["In", 0.2508, 0.2489, 0.0862], ["In", 0.9993, 0.5047, 0.0852], ["In", 0.2481, 0.7515, 0.0836], ["In", 0.5072, 0.9944, 0.0855], ["In", 0.7476, 0.25, 0.0855], ["In", 0.4992, 0.5024, 0.085], ["In", 0.7571, 0.7435, 0.0862], ["P", 0.1418, 0.3884, 0.043], ["P", 0.3725, 0.1154, 0.0446], ["P", 0.1102, 0.8564, 0.0399], ["P", 0.386, 0.6335, 0.0394], ["P", 0.616, 0.3671, 0.0409], ["P", 0.8811, 0.129, 0.0442], ["P", 0.6529, 0.8856, 0.0438], ["P", 0.8869, 0.6353, 0.042], ["In", 0.0015, 0.2684, 0.0083], ["In", 0.2227, 0.0072, 0.007], ["In", 0.0207, 0.7118, 0.9762], ["In", 0.2934, 0.4773, 0.9971], ["In", 0.4981, 0.2273, 0.9998], ["In", 0.7894, 0.9967, 0.9955], ["In", 0.5234, 0.7703, 0.003], ["In", 0.7488, 0.5084, 0.0099], ["Hf", 0.5861, 0.4441, 0.8025], ["O", 0.346, 0.3924, 0.4434], ["Hf", 0.5638, 0.6797, 0.849], ["Ge", 0.3526, 0.9035, 0.929], ["Ge", 0.1765, 0.8875, 0.5072], ["O", 0.9652, 0.7235, 0.8378], ["O", 0.0983, 0.1264, 0.5388], ["O", 0.7234, 0.354, 0.8399], ["O", 0.3742, 0.3492, 0.6291], ["Ge", 0.1999, 0.1841, 0.572], ["O", 0.0284, 0.9596, 0.6599], ["O", 0.4933, 0.5842, 0.7966], ["Hf", 0.0497, 0.5432, 0.5077], ["Ge", 0.5572, 0.8595, 0.5259], ["O", 0.6481, 0.6334, 0.4574], ["O", 0.1893, 0.6179, 0.7976], ["O", 0.3573, 0.7085, 0.7463], ["O", 0.247, 0.9579, 0.7742], ["O", 0.8602, 0.8741, 0.4453], ["Ge", 0.859, 0.334, 0.9342], ["O", 0.8783, 0.2298, 0.493], ["O", 0.1066, 0.4276, 0.8481], ["Ge", 0.8582, 0.4942, 0.7701], ["O", 0.9011, 0.1292, 0.7728], ["O", 0.9033, 0.0125, 0.5095], ["Ge", 0.8969, 0.0415, 0.8146], ["O", 0.1056, 0.3238, 0.7662], ["O", 0.2264, 0.5111, 0.6547], ["Ge", 0.5904, 0.6061, 0.5026], ["Hf", 0.2866, 0.5818, 0.7006], ["Hf", 0.3782, 0.2661, 0.9142], ["O", 0.4255, 0.0579, 0.8116], ["O", 0.8352, 0.9109, 0.8044], ["O", 0.1206, 0.1402, 0.9836], ["O", 0.8936, 0.5615, 0.4867], ["N", 0.5663, 0.5358, 0.6227], ["O", 0.172, 0.1568, 0.6213], ["Ge", 0.8413, 0.8052, 0.841], ["N", 0.3067, 0.2321, 0.8495], ["O", 0.8429, 0.8824, 0.8845], ["Ge", 0.2421, 0.0699, 0.7414], ["O", 0.3885, 0.6386, 0.8593], ["Hf", 0.3385, 0.6382, 0.535], ["O", 0.2365, 0.5112, 0.5103], ["Ge", 0.8721, 0.3695, 0.8479], ["O", 0.2217, 0.2673, 0.4866], ["O", 0.8851, 0.3583, 0.7523], ["O", 0.0582, 0.7497, 0.6261], ["Ge", 0.1287, 0.9062, 0.8007], ["Hf", 0.5652, 0.2636, 0.5259], ["Hf", 0.7328, 0.898, 0.6058], ["O", 0.2935, 0.443, 0.7336], ["O", 0.0937, 0.6085, 0.4545], ["O", 0.889, 0.9096, 0.5821], ["O", 0.6317, 0.0897, 0.9817], ["Hf", 0.2033, 0.3583, 0.6341], ["Ge", 0.3097, 0.3882, 0.4932], ["Ge", 0.2263, 0.3118, 0.7353], ["O", 0.2441, 0.9831, 0.9482], ["O", 0.0986, 0.1055, 0.7317], ["O", 0.381, 0.3396, 0.9678], ["Ge", 0.3734, 0.9367, 0.8358], ["O", 0.9006, 0.4941, 0.8204], ["Hf", 0.3005, 0.5841, 0.9097], ["N", 0.9333, 0.1816, 0.6772], ["O", 0.9639, 0.5987, 0.7623], ["Ge", 0.7813, 0.1618, 0.5871], ["O", 0.0378, 0.0434, 0.9055], ["Hf", 0.6917, 0.4739, 0.5883], ["N", 0.428, 0.68, 0.677], ["O", 0.9778, 0.2484, 0.945], ["O", 0.1982, 0.3299, 0.5733], ["Ge", 0.3787, 0.0448, 0.5231], ["O", 0.3328, 0.1265, 0.5617], ["Hf", 0.3432, 0.6798, 0.8039], ["Ge", 0.5284, 0.6725, 0.6391], ["Ge", 0.111, 0.7621, 0.5792], ["O", 0.2688, 0.0245, 0.6934], ["O", 0.6878, 0.5447, 0.5347], ["O", 0.2975, 0.4204, 0.8934], ["N", 0.7403, 0.2624, 0.9117], ["O", 0.6819, 0.8701, 0.5504], ["O", 0.0312, 0.372, 0.6274], ["O", 0.5973, 0.7911, 0.6238], ["O", 0.7177, 0.7285, 0.8331], ["O", 0.4822, 0.1163, 0.496], ["O", 0.1517, 0.6428, 0.8767], ["Ge", 0.0329, 0.7119, 0.7363], ["O", 0.1863, 0.2437, 0.9107], ["Ge", 0.9124, 0.8355, 0.4931], ["O", 0.4396, 0.9272, 0.5463], ["O", 0.4161, 0.3363, 0.5209], ["O", 0.2849, 0.7739, 0.9151], ["O", 0.6675, 0.4695, 0.9287], ["O", 0.2693, 0.9971, 0.4927], ["O", 0.2538, 0.7617, 0.4938], ["O", 0.0617, 0.8858, 0.4741], ["Ge", 0.9628, 0.8265, 0.6556], ["O", 0.8203, 0.8205, 0.6459], ["O", 0.8436, 0.5206, 0.607], ["O", 0.7132, 0.5051, 0.7689], ["O", 0.8176, 0.1084, 0.8514], ["Ge", 0.1645, 0.7925, 0.8828], ["N", 0.6998, 0.1461, 0.5428], ["O", 0.1509, 0.6624, 0.7138], ["O", 0.7046, 0.1089, 0.4588], ["O", 0.4558, 0.8171, 0.8208], ["O", 0.639, 0.6367, 0.9821], ["O", 0.4595, 0.5463, 0.4884], ["O", 0.8337, 0.0511, 0.9343], ["O", 0.2075, 0.5617, 0.9554], ["O", 0.0512, 0.8263, 0.9118], ["O", 0.9611, 0.2696, 0.8272], ["O", 0.9031, 0.4202, 0.8942], ["N", 0.2291, 0.8478, 0.837], ["Ge", 0.9756, 0.2584, 0.7754], ["O", 0.0528, 0.8223, 0.769], ["O", 0.7993, 0.3117, 0.5983], ["Hf", 0.8299, 0.4075, 0.4938], ["Ge", 0.786, 0.1126, 0.5023], ["Hf", 0.0548, 0.2234, 0.4908], ["Ge", 0.7521, 0.1125, 0.8973], ["Ge", 0.9388, 0.9333, 0.9207], ["O", 0.5175, 0.3078, 0.8885], ["O", 0.256, 0.7272, 0.5741], ["Ge", 0.0907, 0.1502, 0.9339], ["O", 0.1872, 0.2718, 0.6872], ["O", 0.944, 0.7616, 0.7012], ["N", 0.8468, 0.2096, 0.6828], ["O", 0.5948, 0.5055, 0.857], ["O", 0.6675, 0.349, 0.4921], ["O", 0.0819, 0.1374, 0.4443], ["N", 0.1047, 0.9029, 0.5546], ["O", 0.5112, 0.7127, 0.5302], ["Ge", 0.647, 0.3745, 0.8884], ["O", 0.5999, 0.7009, 0.9033], ["O", 0.0297, 0.3874, 0.4779], ["O", 0.4953, 0.3053, 0.7981], ["O", 0.4453, 0.1354, 0.9441], ["O", 0.0432, 0.0091, 0.8228], ["Ge", 0.4629, 0.4269, 0.6002], ["O", 0.392, 0.9696, 0.8848], ["O", 0.9124, 0.8843, 0.9687], ["Ge", 0.9276, 0.4039, 0.5955], ["O", 0.9283, 0.1332, 0.5808], ["Ge", 0.9786, 0.0047, 0.5585], ["O", 0.4416, 0.5714, 0.9418], ["Ge", 0.5513, 0.0271, 0.9444], ["Ge", 0.4498, 0.7926, 0.7146], ["Hf", 0.061, 0.5845, 0.8302], ["O", 0.8382, 0.3919, 0.4367], ["Ge", 0.2045, 0.3326, 0.8645], ["O", 0.6224, 0.0398, 0.8992], ["Ge", 0.5863, 0.5931, 0.9371], ["O", 0.055, 0.6567, 0.5488], ["O", 0.7243, 0.0629, 0.6193], ["Hf", 0.125, 0.0883, 0.6729], ["N", 0.5764, 0.3456, 0.5776], ["O", 0.9491, 0.4138, 0.5447], ["Ge", 0.3834, 0.2042, 0.8055], ["N", 0.3118, 0.1988, 0.7576], ["N", 0.4813, 0.8926, 0.957], ["O", 0.3908, 0.5288, 0.5718], ["O", 0.5713, 0.881, 0.4766], ["O", 0.8601, 0.3942, 0.98]]}, "definitions": "The barrier for holes is the channel's valence edge less the insulator's, and that for electrons is the insulator's conduction edge less the channel's. By our own rule, the glass's valence edge passes over one filled level for every 20 anions, which in oxides usually puts it 0.2 to 0.7 eV under the highest, and with nitrogen can put it further. Its conduction edge passes over up to as many empty levels that are spread over fewer than ten atoms.", "run_times": ["r²SCAN and HSE06 on the channel's crystal in our DFT code (8 atoms): 28 s on 16 vCPUs (AMD EPYC).", "melt, quench and vibrations of the glass with PET-MAD, 6 runs (116 atoms): 2,108 to 3,482 s each on 4 vCPUs (AMD EPYC).", "r²SCAN relaxation of the glass in our DFT code, 6 runs (116 atoms): 373 to 1,327 s each on 16 vCPUs (AMD EPYC, Intel Xeon).", "levels of the glass in our DFT code, once with HSE06 and twice with dielectric-dependent PBE0, 6 runs (116 atoms): 605 to 1,160 s each on 16 vCPUs (AMD EPYC, Intel Xeon).", "melt and quench of the insulator on the channel with PET-MAD, 10 runs (253 atoms): 965 to 2,109 s each on 16 vCPUs (AMD EPYC).", "r²SCAN relaxation of the stack in our DFT code, 10 runs (253 atoms): 334 to 861 s each on 16 vCPUs (AMD EPYC, Intel Xeon)."]}